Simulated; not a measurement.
{"formula": "La2Ni2Cu", "space_group": "P4/mbm", "property": "electric field gradients and quadrupole couplings", "method": {"name": "r²SCAN", "program": "our DFT code", "known_error": "In our tests on 74 crystals, 83 quadrupole couplings of various elements lay typically 10% from the measured ones, and within 25% four times in five, though small ones can be far off."}, "notes": ["The gradients are for atoms at rest. Vzz is the tensor's principal value of largest size. A coupling is the size of eQVzz/h, for the isotope's tabulated quadrupole moment Q (Stone, IAEA, INDC(NDS)-0833, 2021).", "The gradient at Ni is less sure than the known error says. In our repeats of gradients over 0.3 × 10²¹ V/m² that passed our other checks, our DFT code's and VASP's sizes differed by over a quarter at 17 of 48 sites of Ni and 12 of 44 of Ir, against 4% of all others."], "caution": "Some of these results are doubtful; see the notes after them.", "structure": {"cell": {"a": 7.318, "c": 3.837}, "sites": [["La", "4g", 0.1838, 0.6838, 0], ["Ni", "4h", 0.3822, 0.8822, 0.5], ["Cu", "2b", 0, 0, 0.5]], "relaxed_in": "r²SCAN", "starting_structure": "a calculated one from the Alexandria database"}, "values": {"sites": {"La": {"Vzz_1e21_V_per_m2": -5.19, "asymmetry": 0.63, "isotope": "139La", "quadrupole_coupling_size_MHz": 25.9, "highest_NQR_line_MHz": 5.31}, "Ni": {"Vzz_1e21_V_per_m2": 5.25, "asymmetry": 0.07, "isotope": "61Ni", "quadrupole_coupling_size_MHz": 20.6, "highest_NQR_line_MHz": 10.3}, "Cu": {"Vzz_1e21_V_per_m2": 3.23, "asymmetry": 0.0, "Vzz_axis": "along c", "isotope": "63Cu", "quadrupole_coupling_size_MHz": 17.2, "highest_NQR_line_MHz": 8.59}}}, "ground_state": {"method": "r²SCAN", "program": "our DFT code", "energy_above_hull_meV_per_atom": 74, "magnetic_order": "none"}, "notes_on_the_results": {"notes": ["By Löwdin's projections, Cu's d orbitals hold 9.74 electrons, and dxy + dx²−y² − (dxz + dyz)/2 − dz² is −0.01, with z along the axis of Vzz. These counts move charge from anions to cations, so they compare only between sites with like neighbours, and to about 0.03 electron. A positive imbalance makes Vzz more positive, but uneven p orbitals, which aren't counted, often outweigh it.", "At La and Ni, a coarser mesh of k-points may change the gradient by up to a quarter, or by 0.04 × 10²¹ V/m² where it is small.", "The remaining notes are on the crystal's structure and ground state.", "Another structure of this formula, one from Alexandria in space group Immm, lies 68 meV per atom below the crystal."]}, "run_times": {"this_property": ["Our DFT code, r²SCAN single point with electric field gradients (10 atoms, 1,944 k-points): 39 s on 16 vCPUs (Intel Xeon).", "Our DFT code, r²SCAN single point with electric field gradients (10 atoms, 900 k-points): 72 s on 4 vCPUs (Intel Xeon).", "Our DFT code, r²SCAN single point (10 atoms, 448 k-points): 54 s on 4 vCPUs (Intel Xeon).", "Together these used 19 vCPU-minutes."]}}